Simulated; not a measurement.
{"formula": "Tl3Y2NpS6", "space_group": "C2/m", "property": "Bader charges", "method": {"name": "r²SCAN+rVV10, with Bader's analysis of the density", "program": "our DFT code", "known_error": "In our tests on over 100 crystals, our DFT code's and VASP's mean charges of an element differed by 0.01 e in the median, and by about 0.3 e at most, in perchlorates, where our DFT code's match a calculation with all the electrons."}, "notes": ["A Bader charge is not an oxidation state: in a salt it's usually smaller, and in an alloy it also counts how the atoms share the space.", "Our own script averages the atoms' charges, and gives any maximum of the density on a bond between two like atoms of a non-metal or metalloid to those atoms.", "The values leave out spin–orbit coupling.", "The remaining notes are on the crystal's structure and ground state.", "A partly filled 5f shell has several states in r²SCAN, and a calculation can end in one that is up to 0.1 eV per atom above the lowest, with another gap and another ranking of the magnetic orders.", "The ground state's moments on neptunium are the spins alone, without the orbital moments that spin–orbit coupling brings. The real moments on neptunium, and their order, may be quite different, or they may vanish.", "r²SCAN puts the filled 5f levels of neptunium too high and the empty ones too low, so the real gap may be much wider than r²SCAN's.", "With spin–orbit coupling a gap in r²SCAN+rVV10 is usually too narrow, so it needn't be nearer the real one than the gap without.", "r²SCAN+rVV10 can choose the wrong magnetic order, or give one to a crystal that really has none."], "values": {"mean_charges_e": {"Tl": 0.61, "Y": 2.01, "Np": 1.89, "S": -1.29}, "mean_basin_volumes_Å3": {"Tl": 29.7, "Y": 14.6, "Np": 20.8, "S": 29.3}}, "structure": {"cell": {"a": 6.995, "b": 12.112, "c": 7.785, "beta": 107.41}, "sites": [["Tl", "2a", 0, 0, 0], ["Tl", "4g", 0, 0.3343, 0], ["Y", "4h", 0, 0.1667, 0.5], ["Np", "2d", 0, 0.5, 0.5], ["S", "4i", 0.2272, 0, 0.7001], ["S", "8j", 0.2368, 0.3302, 0.7013]], "relaxed_in": "r²SCAN+rVV10", "starting_structure": "a calculated one from the Alexandria database"}, "ground_state": {"method": "r²SCAN+rVV10", "program": "our DFT code", "energy_above_hull_meV_per_atom": 4, "magnetic_order": "antiferromagnetic"}, "run_times": {"this_property": ["Our DFT code, r²SCAN+rVV10 single point with Bader charges (24 atoms, 90 k-points, spin-polarised): 3.4 min on 16 vCPUs (Intel Xeon)."]}}